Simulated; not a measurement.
{"formula": "K2AgAs3Se6", "space_group": "P2_1/c", "property": "point defect", "of": {"defect": "Ba on K's site", "site": ["K", "4e", 0.2813, 0.6331, 0.6133]}, "method": {"name": "DD-RSH-CAM supercell at one k-point, with the atoms held where r²SCAN+rVV10 left them after a search in PBEsol, and corrected for its size", "program": "VASP 6.6.1, with our DFT code for the band gap and the permittivities, and pydefect 0.10.1 for the correction", "known_error": "Seventeen donors' levels were 0.19 eV from measured ones on average, but the six deeper than 0.1 eV were 0.4 off and the worst 1.7."}, "notes": ["Charges from +1 to −1 were calculated, in a supercell of 96 atoms whose images lie 14.7 Å apart. There, at one mean-value k-point, away from Γ, VASP relaxed eleven defect structures with PBEsol, and then, with r²SCAN+rVV10, the best at each charge that the defect held. A relaxation stops, often at its first step in the second functional, once it is predicted to gain under 4 meV more in the first or 8 meV in the second, and that gain is counted. One that runs out of steps may have up to 50 meV left. The size correction (after Kumagai and Oba) uses a static permittivity of 8.9 to 11.8 by axis. Of two sites it is on the one that is lowest at a charge of +1, by 0.06 eV in PBEsol. Its other charges were started only there, and on another site its levels may differ.", "Only the nearest neighbours are listed, so longer bonds may be left out.", "The remaining notes are on the crystal's structure and ground state.", "r²SCAN+rVV10 puts Cu's and Ag's filled d levels too high, so such a compound's gap is typically 0.6 to 1.1 eV too narrow, and can close."], "caution": "Some of these results are doubtful; see the notes after them.", "structure": {"cell": {"a": 12.598, "b": 7.504, "c": 17.93, "beta": 127.96}, "sites": [["K", "4e", 0.0846, 0.1175, 0.2399], ["K", "4e", 0.2813, 0.6331, 0.6133], ["Ag", "4e", 0.0266, 0.0097, 0.4269], ["As", "4e", 0.2816, 0.0919, 0.6575], ["As", "4e", 0.3341, 0.558, 0.3699], ["As", "4e", 0.3863, 0.169, 0.5066], ["Se", "4e", 0.0889, 0.2234, 0.056], ["Se", "4e", 0.1527, 0.6924, 0.229], ["Se", "4e", 0.2158, 0.0943, 0.9196], ["Se", "4e", 0.2522, 0.5844, 0.959], ["Se", "4e", 0.3839, 0.2098, 0.8142], ["Se", "4e", 0.4582, 0.2426, 0.6644]], "relaxed_in": "r²SCAN+rVV10", "starting_structure": "a measured one from the Crystallography Open Database"}, "values": {"host_band_gap_eV": 2.57, "stable_charges": [1, 0], "further_charges_may_be_stable": true, "transition_levels": [{"charges": "+1/0", "above_valence_band_eV": null, "below_conduction_band_eV": null}]}, "ground_state": {"method": "r²SCAN+rVV10", "program": "our DFT code", "energy_above_hull_meV_per_atom": 0, "magnetic_order": "none"}, "notes_on_the_results": {"notes": ["VASP then ran DD-RSH-CAM on two of the defect's structures and on the perfect cell, with the atoms held. Those are the states that were stable in r²SCAN or might become so, and the hybrid hasn't tested any other charge. The valence-band top is the perfect cell's highest level, moved by r²SCAN's step from its k-point to the true top, and the gap of 2.6 eV is DD-RSH-CAM's by our DFT code. DD-RSH-CAM's share of exact exchange falls from 100% at short range to 15% at long range, which is the inverse of the crystal's electronic permittivity, and is half way between at 0.4 Å.", "As the Fermi level rises through the gap, the defect's charge goes from +1 to 0. (+1/0) isn't settled: at a charge of 0, the study in r²SCAN, with self-interaction taken out, traps its electron, and the hybrid binds it less than that study does, and by under 0.6 eV if at all, on a structure from that study. It isn't known whether the defect can turn negative.", "Counting from the valence-band top, the study from r²SCAN+rVV10's energies, in HSE06's gap of 2.1 eV, has (+1/0) at 1.79 eV. That puts (+1/0) 0.35 eV below HSE06's conduction-band bottom. That study's energy at a charge of 0 isn't plain r²SCAN's, whose self-interaction tends to spread a carrier. The trapped electron's energy is taken from its orbital, as calculated in the same structure without that carrier. Not all of that study's levels are settled.", "At a charge of +1, it has 8 Se at 3.33 to 3.68 Å, 1 As at 3.52 Å and 1 Ag at 4.00 Å, where K had 8 Se at 3.32 to 3.74 Å, 1 As at 3.53 Å and 1 Ag at 4.03 Å.", "With self-interaction taken out, the study in r²SCAN traps an electron 0.35 eV from the conduction-band bottom, at a charge of 0. Methods can differ by half an eV or more on such a carrier, even on one structure.", "At a charge of −1 the extra electrons spread widely from each of the search's usual starting structures that settled in PBEsol, whose conduction band lies too low. A DX centre isn't ruled out.", "These further numbers aren't settled. A state at a charge of 0 isn't counted, since a carrier is bound less than in r²SCAN with its self-interaction taken out. If it is counted, then by DD-RSH-CAM's own states, at +1 and 0, (+1/0) lies 0.27 eV below the conduction-band bottom.", "No starting structure put a second electron into the first one's distortion, so a state with two may lie lower than any here, which would deepen its level or add one."]}, "run_times": {"this_property": ["Our DFT code, r²SCAN DFPT permittivity and Born charges with their ground state (48 atoms, 12 k-points, further k-points of its own for the field's response): 5.8 min on 16 vCPUs (Intel Xeon).", "Our DFT code, RPA@r²SCAN dielectric matrix at one q-point with its ground state (48 atoms, 1 k-point, 5,575 empty bands, 100 eV screening cutoff): 42 min on 16 vCPUs (Intel Xeon).", "Our DFT code, DD-RSH-CAM single point (48 atoms, 4 k-points): 11 min on 32 vCPUs (Intel Xeon).", "Our DFT code, DD-RSH-CAM's screened stand-in single point with band energies (48 atoms, 4 k-points, bands at 3 k-points): 3.0 h on 32 vCPUs (Intel Xeon).", "Our DFT code, r²SCAN single point, 2 runs (48 atoms): 25 s (12 k-points) and 40 s (32 k-points) on 16 vCPUs (Intel Xeon).", "Our DFT code, r²SCAN single point with band energies, 4 runs (48 atoms): from 31 s (18 k-points, bands at 4 k-points) to 2.2 min (12 k-points, bands at 55 k-points) on 16 vCPUs, summing to 5.6 min.", "Our DFT code, HSE06 single point with band energies (48 atoms, 4 k-points, bands at 3 k-points): 1.8 h on 32 vCPUs (Intel Xeon).", "Our DFT code, r²SCAN DFPT Γ-point phonons, permittivity and Born charges with their ground state (48 atoms, 12 k-points, further k-points of its own for the field's response): 22 min on 16 vCPUs (Intel Xeon).", "pydefect, finite-size charge corrections, 17 runs: 2 to 6 s each on 4 vCPUs (AMD EPYC), summing to 42 s.", "Its runs, timed or not, include those on the perfect crystal, and the semilocal search for the defect's structures."]}}